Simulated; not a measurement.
{"formula": "Hf2ZnAl", "space_group": "Amm2", "property": "electric field gradients and quadrupole couplings", "method": {"name": "r²SCAN", "program": "dft", "known_error": "In our tests on 74 crystals, 83 quadrupole couplings of various elements lay typically 10% from the measured ones, and within 25% four times in five, though small ones can be far off."}, "notes": ["The gradients are for atoms at rest. Vzz is the tensor's principal value of largest size. A coupling is the size of eQVzz/h, for the isotope's tabulated quadrupole moment Q (Stone, IAEA, INDC(NDS)-0833, 2021). A site's number counts its element's sites in the structure's order.", "Spin–orbit coupling is left out, which can move the gradients at and beside Hf. In our tests it moved some heavy elements' by next to nothing, and Bi's in Bi₂Se₃ by over half."], "caution": "Some of these results are doubtful; see the notes after them.", "values": {"sites": {"Hf1": {"Vzz_1e21_V_per_m2": -22.4, "asymmetry": 0.27, "isotope": "177Hf", "quadrupole_coupling_size_MHz": 1829, "highest_NQR_line_MHz": 389}, "Hf2": {"Vzz_1e21_V_per_m2": -19.7, "asymmetry": 0.25, "isotope": "177Hf", "quadrupole_coupling_size_MHz": 1606, "highest_NQR_line_MHz": 342}, "Zn": {"Vzz_1e21_V_per_m2": 5.4, "asymmetry": 0.02, "isotope": "67Zn", "quadrupole_coupling_size_MHz": 15.9, "highest_NQR_line_MHz": 4.77}, "Al": {"Vzz_1e21_V_per_m2": 2.25, "asymmetry": 0.04, "Vzz_axis": "along b", "isotope": "27Al", "quadrupole_coupling_size_MHz": 7.98, "highest_NQR_line_MHz": 2.39}}}, "structure": {"cell": {"a": 4.142, "b": 3.288, "c": 10.861}, "sites": [["Hf", "2a", 0, 0, 0], ["Hf", "2b", 0.5, 0, 0.3331], ["Zn", "2a", 0, 0, 0.7361], ["Al", "2b", 0.5, 0, 0.6011]], "relaxed_in": "r²SCAN", "starting_structure": "a calculated one from the Alexandria database"}, "ground_state": {"method": "r²SCAN", "program": "dft", "energy_above_hull_meV_per_atom": 31, "magnetic_order": "none"}, "notes_on_the_results": {"notes": ["By Löwdin's projections, Al's p orbital along the axis of Vzz holds 0.80 electrons, and the two across it 0.99 each on average. These counts move charge from anions to cations, so they compare only between sites with like neighbours, and to about 0.03 electron. In our tests an imbalance of under 0.2 electron followed the gradient poorly.", "At Hf1, Hf2 and Zn, a coarser mesh of k-points may change the gradient by up to a quarter, or by 0.04 × 10²¹ V/m² where it is small."]}, "run_times": {"this_property": ["r²SCAN single point with electric field gradients, 2 runs (4 atoms): 26 s (5,346 k-points) and 54 s (13,824 k-points) on 16 vCPUs (AMD EPYC).", "r²SCAN single point (4 atoms, 2,880 k-points): 52 s on 4 vCPUs (AMD EPYC).", "Together these used 25 vCPU-minutes."]}}